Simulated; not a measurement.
{"formula": "WSe2", "space_group": "P6_3/mmc", "property": "a dopant's or impurity's charge states, levels and formation energy", "of": {"defect": "Sc on W's site"}, "series": ["Guests on W's site in WSe2 (P6_3/mmc)", "Sc on W's site in different crystals"], "results": {"r²SCAN+rVV10": {"method": {"name": "r²SCAN+rVV10 supercell at one k-point, searched from several starting structures in PBEsol, corrected for its size, and set against HSE06's band edges, with the energies of the states that are stable or nearly so from a larger supercell of 114 atoms at four k-points", "program": "VASP 6.6.1 for the supercells and the alignment of the band edges, and our DFT code for the host's permittivities, gap in HSE06 and competing phases, with our own scripts for the search, the relaxations and the size correction", "known_error": "As it's run here, 23 levels of single acceptors were 0.20 eV from measured ones on average, or 48% of their mean depth, and mostly too deep. It gave no value for 1 more, which may be the harder ones. The tests of the method as it's run here weren't blind: the calculation, and our rules for which values count, were refined after results on those cases had been seen, though nothing was fitted to them. With earlier builds and no larger supercell, a blind test missed our pass mark on 15 acceptors, whose depths were 0.20 eV from measured ones on average (75% of the mean depth), and mostly too large. Formation energies were checked only for 8 interstitial 3d metals in Si, and were 0.43 eV (16%) from measured ones on average, and mostly too low.", "formation_energies": "They are VASP's, all lowered by 0.02 eV, which is our DFT code's difference from it on single points at a charge of −2, each with its own elements. That is because VASP's PAW files here are lighter."}, "values": {"host_band_gap_in_HSE06_eV": 1.5, "stable_charges": [0, -1, -2, -3], "transition_levels": [{"charges": "0/-1", "above_valence_band_eV": 0.41, "below_conduction_band_eV": 1.09}, {"charges": "-1/-2", "above_valence_band_eV": 0.74, "below_conduction_band_eV": 0.76}, {"charges": "-2/-3", "above_valence_band_eV": 1.25, "below_conduction_band_eV": 0.25}], "formation_energy_with_fermi_level_at_valence_band_top_eV": {"+1": 2.69, "0": 2.4, "-1": 2.81, "-2": 3.55, "-3": 4.8}, "formation_energy_with_fermi_level_in_mid_gap_eV": 2.05, "growth_for_these_energies": {"favours_the_defect": "most", "chemical_potentials_from_elements_at_0_K_eV": {"Sc": -4.95, "W": -1.83}, "in_equilibrium_with": ["elemental Se", "solid Sc₂Se₃ from the Materials Project"]}, "unpaired_electrons": {"0": null, "-1": null, "-2": 1, "-3": 0}, "capture_of_a_carrier": {"check_of_the_relaxation_energy": {"method": "r²SCAN+rVV10 in VASP, on its own structures, corrected for each cell's size", "in_the_first_supercell_at_one_k_point_eV": 0.02, "in_114_atoms_with_four_k_points_eV": 0.01}, "charge_before": 0, "captures": "electron", "zero_phonon_line_eV": 1.09, "relaxation_energy_eV": 0.02, "mean_phonon_energy_meV": null, "huang_rhys_factor": null, "classical_barrier_to_nonradiative_capture_eV": null, "emission_peak_if_radiative_eV": 1.07, "emission_width_at_300_K_eV": 0.08}}, "bader_charges": {"method": "Bader's partition of r²SCAN+rVV10's density in our DFT code, on VASP's structures and spins, in units of e. They are usually much smaller than formal charges.", "by_the_cell's_charge": {"0": {"guest": 1.62, "atom_that_it_replaces": 1.18, "nearest_neighbours": [{"element": "Se", "count": 6, "mean_charge": -0.7, "in_the_perfect_crystal": -0.59}]}, "−1": {"guest": 1.6, "atom_that_it_replaces": 1.18, "nearest_neighbours": [{"element": "Se", "count": 6, "mean_charge": -0.73, "in_the_perfect_crystal": -0.59}]}, "−2": {"guest": 1.58, "atom_that_it_replaces": 1.18, "nearest_neighbours": [{"element": "Se", "count": 6, "mean_charge": -0.76, "in_the_perfect_crystal": -0.59}]}, "−3": {"guest": 1.57, "atom_that_it_replaces": 1.18, "nearest_neighbours": [{"element": "Se", "count": 6, "mean_charge": -0.79, "in_the_perfect_crystal": -0.59}]}}}, "second_code": {"method": "Our DFT code repeated the stable states in r²SCAN+rVV10 as single points on VASP's structures and spins, with its own PAW files and its own energies of the elements. It then searched each for a lower electronic state, with the spin free and the atoms held. The structures, the band edges, any change in a larger supercell and any hydrogen-like estimate are taken from the first calculation, so those aren't checked.", "levels_above_valence_band": {"(0/−1)": {"VASP_eV": 0.41, "dft_eV": 0.42, "difference_as_percent_of_the_gap": 0.3}, "(−1/−2)": {"VASP_eV": 0.74, "dft_eV": 0.75, "difference_as_percent_of_the_gap": 0.6}, "(−2/−3)": {"VASP_eV": 1.25, "dft_eV": 1.26, "difference_as_percent_of_the_gap": 0.5}}, "formation_energy_from_the_elements_in_mid_gap": {"VASP_eV": -1.04, "dft_eV": -1.06, "difference_as_percent": -1.9}, "search_by_charge": {"0": "It found no state more than 0.05 eV lower.", "−1": "It found no state more than 0.05 eV lower.", "−2": "It found no state more than 0.05 eV lower.", "−3": "It found no state more than 0.05 eV lower."}}, "g0w0": {"method": "Our DFT code ran G₀W₀ from r²SCAN, without spin–orbit coupling, on the host's own cell, with a k-mesh of 5×5×2, and on the defect's closed shells, with the supercell's 54 sites and one k-point. A closed shell's quasiparticle gives the level with the atoms held, and our own code corrects that for the cell's size, taking its charge as a point. It also adds the change that treating the layers as dielectric slabs makes to r²SCAN+rVV10's level in that cell. VASP's energy of the relaxation that follows is added where an electron leaves, and subtracted where one arrives. A level that takes several electrons at once is the mean of its steps. These levels weren't converged in the cell's size or checked against measurements, and a d or f level can depend strongly on the functional from which G₀W₀ starts.", "host's_gap_eV": 1.48, "levels": {"(−2/−3)": {"r²SCAN+rVV10's_level_as_percent_of_HSE06's_gap": 83, "doubt": "Our DFT code warned of this quasiparticle, or it mixes several of r²SCAN's orbitals.", "G₀W₀'s_level_above_its_valence_band_eV": 1.35, "as_percent_of_its_gap": 91, "steps": [{"from_charge": -3, "to_charge": -2, "G₀W₀'s_level_with_the_atoms_held_eV": 1.33, "r²SCAN+rVV10's_relaxation_energy_eV": 0.02}]}}}}, "HSE06": {"method": {"name": "HSE06 supercell at one k-point, with the atoms relaxed from where r²SCAN+rVV10 left them after a search in PBEsol, and corrected for its size, with r²SCAN+rVV10's changes of energy in a larger supercell of 114 atoms at four k-points", "program": "Our DFT code, after the semilocal runs in VASP 6.6.1, with our own scripts for the search, the relaxations and the size correction", "known_error": "As it's run here, 22 levels of single acceptors were 0.12 eV from measured ones on average, or 29% of their mean depth. It gave no value for 2 more, which may be the harder ones. The tests of the method as it's run here weren't blind: the calculation, and our rules for which values count, were refined after results on those cases had been seen, though nothing was fitted to them."}, "values": {"host_band_gap_eV": 1.51, "stable_charges": [0, -1, -2, -3], "transition_levels": [{"charges": "0/-1", "above_valence_band_eV": 0.35, "below_conduction_band_eV": 1.16}, {"charges": "-1/-2", "above_valence_band_eV": 0.69, "below_conduction_band_eV": 0.83}, {"charges": "-2/-3", "above_valence_band_eV": 1.19, "below_conduction_band_eV": 0.32}], "capture_of_a_carrier": {"check_of_the_relaxation_energy": {"method": "r²SCAN+rVV10 in VASP, on its own structures, corrected for each cell's size", "in_the_first_supercell_at_one_k_point_eV": 0.02, "in_114_atoms_with_four_k_points_eV": 0.01}, "charge_before": 0, "captures": "electron", "zero_phonon_line_eV": 1.16, "relaxation_energy_eV": 0.02, "mean_phonon_energy_meV": null, "huang_rhys_factor": null, "classical_barrier_to_nonradiative_capture_eV": null, "emission_peak_if_radiative_eV": 1.14, "emission_width_at_300_K_eV": 0.08}}}, "DD-RSH-CAM": {"method": {"name": "DD-RSH-CAM supercell at one k-point, with the atoms relaxed from where r²SCAN+rVV10 left them after a search in PBEsol, and corrected for its size, with r²SCAN+rVV10's changes of energy in a larger supercell of 114 atoms at four k-points", "program": "Our DFT code, after the semilocal runs in VASP 6.6.1, with our own scripts for the search, the relaxations and the size correction", "known_error": "As it's run here, 20 levels of single acceptors were 0.53 eV from measured ones on average, or 122% of their mean depth, and mostly too deep. We count that as a miss. It gave no value for 4 more, which may be the harder ones. The tests of the method as it's run here weren't blind: the calculation, and our rules for which values count, were refined after results on those cases had been seen, though nothing was fitted to them."}, "values": {"host_band_gap_eV": 1.51, "stable_charges": [0, -1, -2, -3], "transition_levels": [{"charges": "0/-1", "above_valence_band_eV": 0.38, "below_conduction_band_eV": 1.13}, {"charges": "-1/-2", "above_valence_band_eV": 0.72, "below_conduction_band_eV": 0.79}, {"charges": "-2/-3", "above_valence_band_eV": 1.21, "below_conduction_band_eV": 0.3}], "capture_of_a_carrier": {"check_of_the_relaxation_energy": {"method": "r²SCAN+rVV10 in VASP, on its own structures, corrected for each cell's size", "in_the_first_supercell_at_one_k_point_eV": 0.02, "in_114_atoms_with_four_k_points_eV": 0.01}, "charge_before": 0, "captures": "electron", "zero_phonon_line_eV": 1.13, "relaxation_energy_eV": 0.02, "mean_phonon_energy_meV": null, "huang_rhys_factor": null, "classical_barrier_to_nonradiative_capture_eV": null, "emission_peak_if_radiative_eV": 1.11, "emission_width_at_300_K_eV": 0.08}}}}, "agreement": "The functionals r²SCAN+rVV10, HSE06 and DD-RSH-CAM agree that this defect can turn negative (an acceptor level), and that it is stable at a charge of 0, −1, −2 and −3. A level counts here however deep it is, and needn't dope the crystal. Of the levels that can be compared, (0/−1) differs most: r²SCAN+rVV10, HSE06 and DD-RSH-CAM put it 27%, 23% and 25% of the way up their gaps, and differ by 4% of the gap. These results aren't independent: the hybrids start from r²SCAN+rVV10's structures and spins, or from each other's, and try no other charge, and r²SCAN+rVV10 takes HSE06's band edges.", "formation_energy_from_the_elements_in_mid_gap": {"about": "The guest comes from its element at 0 K, and any atom that it replaces returns to its own, so no compound limits their chemical potentials. The Fermi level is in the middle of HSE06's gap, and each method has its own lowest charge there. The elements have r²SCAN's structures and magnetic orders in each method, but for weak moments and moves worth under 0.05 eV, and any change that r²SCAN found in a larger supercell is added in each. Unless it's noted otherwise, the r²SCAN and rev-vdW-DF2 values are VASP's, shifted by our DFT code's difference from it on single points in r²SCAN. The HSE06 value comes from the same code and supercells as its levels, with no dispersion forces. The rev-vdW-DF2 value comes from single points in VASP on r²SCAN's structures and spins, at each charge within 0.5 eV of the lowest in r²SCAN. HSE06's and rev-vdW-DF2's formation energies haven't been checked against measurements. HSE06's value rests on elemental Sc and W, and a hybrid is poorly suited to a metal with partly filled d bands.", "r²SCAN+rVV10": {"program": "VASP, shifted towards our DFT code", "charge": -2, "energy_eV": -1.06}, "HSE06": {"program": "our DFT code", "charge": -2, "energy_eV": -0.96, "by_charge_with_fermi_level_at_valence_band_top_eV": {"0": -0.48, "−1": -0.13, "−2": 0.55, "−3": 1.74}}, "rev-vdW-DF2": {"program": "VASP, shifted towards our DFT code", "charge": -2, "energy_eV": -0.84}, "agreement": {"on_the_sign": "they agree", "spread_eV": 0.22, "spread_as_percent_of_the_mean_size": 23}}, "explaining_quantities": {"about": "These are for the first supercell, and the charges that came out stable, except those whose energy is only an estimate. Each functional relaxes from the last one's structure, and stops once it's predicted to gain under 8 meV more (16 in r²SCAN, after its first step), so distances may be a few hundredths of an Å off its own minimum, or still the last one's. One k-point can split bonds that should be equal, by as much as 6% for a soft centre in a narrow gap, and so a splitting of that size doesn't show a real distortion. A guest's move off its site may be false too. Orbitals are Kohn–Sham ones at the supercell's one k-point, which misses the band edges, and count from that functional's own valence-band top with no correction for the cell's charge, so they aren't transition levels. The nearest atoms needn't all be bonded.", "host_band_edges_on_r²SCAN+rVV10's_structure_with_the_mean_potentials_aligned": {"r²SCAN+rVV10": {"valence_band_top_eV": 0.0, "conduction_band_bottom_eV": 1.12}, "HSE06": {"valence_band_top_eV": -0.2, "conduction_band_bottom_eV": 1.3}}, "host_static_permittivity_in_r²SCAN_principal_values": [6.3, 14.6, 14.6], "r²SCAN+rVV10": {"moments_and_shares": "within VASP's atomic spheres", "nearest_atoms_of_the_replaced_atom_Å": {"Se": [2.52, 2.52, 2.53, 2.53, 2.53, 2.53]}, "by_charge": {"0": {"is_settled": false, "nearest_atoms_Å": {"Se": [2.59, 2.59, 2.62, 2.62, 2.62, 2.62]}, "guest_off_its_site_Å": 0.01, "largest_move_of_a_host_atom_Å": 0.12, "the_cell's_moment_μB": 1, "moment_on_the_guest_μB": 0.06, "highest_filled_orbital": {"eV": -0.22, "percent_on_the_guest": 4}, "lowest_empty_orbital": {"eV": 0.1, "percent_on_the_guest": 7}}, "-1": {"is_settled": false, "no_atom_moved_in_this_functional": true, "nearest_atoms_Å": {"Se": [2.59, 2.59, 2.62, 2.62, 2.62, 2.62]}, "guest_off_its_site_Å": 0.0, "largest_move_of_a_host_atom_Å": 0.1, "the_cell's_moment_μB": 2, "moment_on_the_guest_μB": 0.13, "highest_filled_orbital": {"eV": 0.19, "percent_on_the_guest": 8}, "lowest_empty_orbital": {"eV": 0.45, "percent_on_the_guest": 8}}, "-2": {"no_atom_moved_in_this_functional": true, "nearest_atoms_Å": {"Se": [2.59, 2.59, 2.6, 2.61, 2.61, 2.61]}, "guest_off_its_site_Å": 0.01, "largest_move_of_a_host_atom_Å": 0.1, "the_cell's_moment_μB": 1, "moment_on_the_guest_μB": 0.07, "highest_filled_orbital": {"eV": 0.59, "percent_on_the_guest": 9}, "lowest_empty_orbital": {"eV": 0.81, "percent_on_the_guest": 9}}, "-3": {"no_atom_moved_in_this_functional": true, "nearest_atoms_Å": {"Se": [2.58, 2.59, 2.61, 2.61, 2.61, 2.62]}, "guest_off_its_site_Å": 0.01, "largest_move_of_a_host_atom_Å": 0.09, "the_cell's_moment_μB": 0, "highest_filled_orbital": {"eV": 0.92, "percent_on_the_guest": 8}, "lowest_empty_orbital": {"eV": 1.45, "percent_on_the_guest": 0}}}}, "HSE06": {"moments_and_shares": "Hirshfeld's and Voronoi's, in our DFT code", "nearest_atoms_of_the_replaced_atom_Å": {"Se": [2.52, 2.52, 2.52, 2.52, 2.52, 2.52]}, "by_charge": {"0": {"nearest_atoms_Å": {"Se": [2.59, 2.59, 2.61, 2.61, 2.61, 2.61]}, "guest_off_its_site_Å": 0.02, "largest_move_of_a_host_atom_Å": 0.12, "the_cell's_moment_μB": 1, "moment_on_the_guest_μB": 0.08, "highest_filled_orbital": {"eV": -0.3, "percent_on_the_guest": 3}, "lowest_empty_orbital": {"eV": 0.43, "percent_on_the_guest": 8}}, "-1": {"no_atom_moved_in_this_functional": true, "nearest_atoms_Å": {"Se": [2.58, 2.58, 2.61, 2.61, 2.61, 2.61]}, "guest_off_its_site_Å": 0.0, "largest_move_of_a_host_atom_Å": 0.1, "the_cell's_moment_μB": 2, "moment_on_the_guest_μB": 0.16, "highest_filled_orbital": {"eV": 0.16, "percent_on_the_guest": 8}, "lowest_empty_orbital": {"eV": 0.83, "percent_on_the_guest": 8}}, "-2": {"nearest_atoms_Å": {"Se": [2.59, 2.59, 2.6, 2.6, 2.6, 2.6]}, "guest_off_its_site_Å": 0.01, "largest_move_of_a_host_atom_Å": 0.1, "the_cell's_moment_μB": 1, "moment_on_the_guest_μB": 0.08, "highest_filled_orbital": {"eV": 0.6, "percent_on_the_guest": 9}, "lowest_empty_orbital": {"eV": 1.21, "percent_on_the_guest": 9}}, "-3": {"nearest_atoms_Å": {"Se": [2.58, 2.58, 2.6, 2.6, 2.6, 2.61]}, "guest_off_its_site_Å": 0.01, "largest_move_of_a_host_atom_Å": 0.08, "the_cell's_moment_μB": 0, "highest_filled_orbital": {"eV": 0.98, "percent_on_the_guest": 9}, "lowest_empty_orbital": {"eV": 1.85, "percent_on_the_guest": 0}}}}, "DD-RSH-CAM": {"moments_and_shares": "Hirshfeld's and Voronoi's, in our DFT code", "nearest_atoms_of_the_replaced_atom_Å": {"Se": [2.52, 2.52, 2.52, 2.52, 2.52, 2.52]}, "by_charge": {"0": {"nearest_atoms_Å": {"Se": [2.59, 2.59, 2.62, 2.62, 2.62, 2.62]}, "guest_off_its_site_Å": 0.02, "largest_move_of_a_host_atom_Å": 0.12, "the_cell's_moment_μB": 1, "moment_on_the_guest_μB": 0.08, "highest_filled_orbital": {"eV": -0.27, "percent_on_the_guest": 3}, "lowest_empty_orbital": {"eV": 0.46, "percent_on_the_guest": 8}}, "-1": {"nearest_atoms_Å": {"Se": [2.59, 2.59, 2.61, 2.62, 2.62, 2.62]}, "guest_off_its_site_Å": 0.01, "largest_move_of_a_host_atom_Å": 0.1, "the_cell's_moment_μB": 2, "moment_on_the_guest_μB": 0.15, "highest_filled_orbital": {"eV": 0.17, "percent_on_the_guest": 8}, "lowest_empty_orbital": {"eV": 0.86, "percent_on_the_guest": 8}}, "-2": {"nearest_atoms_Å": {"Se": [2.6, 2.6, 2.6, 2.6, 2.6, 2.61]}, "guest_off_its_site_Å": 0.01, "largest_move_of_a_host_atom_Å": 0.1, "the_cell's_moment_μB": 1, "moment_on_the_guest_μB": 0.08, "highest_filled_orbital": {"eV": 0.59, "percent_on_the_guest": 9}, "lowest_empty_orbital": {"eV": 1.2, "percent_on_the_guest": 9}}, "-3": {"nearest_atoms_Å": {"Se": [2.59, 2.59, 2.6, 2.6, 2.61, 2.61]}, "guest_off_its_site_Å": 0.01, "largest_move_of_a_host_atom_Å": 0.08, "the_cell's_moment_μB": 0, "highest_filled_orbital": {"eV": 0.95, "percent_on_the_guest": 8}, "lowest_empty_orbital": {"eV": 1.87, "percent_on_the_guest": 0}}}}}, "structure": {"host": {"relaxed_in": "r²SCAN+rVV10", "relaxed_by": "our DFT code", "cell": {"a": 3.3, "c": 13.151}, "sites": [["W", "2c", "1/3", "2/3", 0.25], ["Se", "4f", "1/3", "2/3", 0.6234]], "starting_structure": "a measured one from the Crystallography Open Database"}, "defect_in_r²SCAN+rVV10": {"supercell_vectors_Å": [[9.9, 0.0, 0.0], [4.95, 8.574, 0.0], [0.0, 0.0, 13.151]], "the_16_nearest_atoms_from_the_guest_by_charge_Å": {"0, not settled": [["Se", -1.71, -0.99, 1.68], ["Se", -1.71, -0.99, -1.68], ["Se", 0.0, 2.01, 1.68], ["Se", 0.0, 2.01, -1.68], ["Se", 1.75, -1.01, 1.67], ["Se", 1.75, -1.01, -1.68], ["W", -3.34, 0.0, 0.0], ["W", -1.7, -2.88, 0.0], ["W", 1.64, 2.93, 0.0], ["W", 3.36, -0.03, 0.0], ["W", -1.67, 2.93, 0.0], ["W", 1.75, -2.92, 0.0], ["Se", 0.01, -3.78, 1.64], ["Se", 0.01, -3.78, -1.64], ["Se", 3.29, 1.9, 1.64], ["Se", 3.29, 1.9, -1.64]], "-1, not settled": [["Se", -1.7, -0.98, 1.68], ["Se", -1.7, -0.98, -1.68], ["Se", 0.0, 2.0, 1.68], ["Se", 1.74, -1.0, 1.68], ["Se", 0.0, 2.0, -1.68], ["Se", 1.74, -1.0, -1.68], ["W", -3.34, -0.01, 0.0], ["W", -1.69, -2.88, 0.0], ["W", -1.67, 2.92, 0.0], ["W", 1.63, 2.95, 0.0], ["W", 3.37, -0.06, 0.0], ["W", 1.72, -2.91, 0.0], ["Se", 3.27, 1.89, 1.63], ["Se", 3.27, 1.89, -1.63], ["Se", 0.01, -3.8, 1.64], ["Se", 0.01, -3.79, -1.64]], "-2": [["Se", -1.71, -0.98, 1.68], ["Se", -1.71, -0.98, -1.68], ["Se", 1.73, -0.98, -1.68], ["Se", 1.73, -0.98, 1.68], ["Se", 0.01, 2.0, 1.68], ["Se", 0.01, 2.0, -1.68], ["W", -3.34, -0.01, 0.0], ["W", 3.34, 0.0, 0.0], ["W", -1.69, -2.89, 0.0], ["W", 1.66, 2.91, 0.0], ["W", 1.71, -2.88, 0.0], ["W", -1.64, 2.92, 0.0], ["Se", 0.02, -3.78, 1.64], ["Se", 0.02, -3.78, -1.65], ["Se", -3.27, 1.92, 1.64], ["Se", -3.27, 1.92, -1.65]], "-3": [["Se", -1.7, -0.97, -1.68], ["Se", -1.7, -0.98, 1.69], ["Se", 1.73, -0.98, 1.69], ["Se", 1.73, -0.98, -1.69], ["Se", 0.01, 1.99, 1.69], ["Se", 0.01, 1.99, -1.69], ["W", 1.69, -2.87, 0.0], ["W", -1.64, 2.9, 0.0], ["W", -1.68, -2.89, 0.0], ["W", -3.35, -0.01, 0.0], ["W", 1.65, 2.92, 0.0], ["W", 3.36, -0.03, 0.0], ["Se", 0.02, -3.79, -1.64], ["Se", 0.02, -3.8, 1.65], ["Se", -3.28, 1.92, 1.64], ["Se", -3.28, 1.92, -1.64]]}}}, "notes": {"on all the methods": ["Charges from +1 to −3 were calculated, in a supercell of 54 atoms whose images lie 9.9 Å apart. There, at one mean-value k-point, away from Γ, VASP relaxed 42 defect structures with PBEsol, and then, with r²SCAN+rVV10, the best at each charge that the defect held. A relaxation stops, often at its first step in the second functional, once it is predicted to gain under 4 meV more in the first or 8 meV in the second (16 after its first step), and that gain is counted. One that runs out of steps may have up to 50 meV left. The size correction (after Kumagai and Oba) uses a static permittivity of 6.4 to 14.6 by axis. That correction takes the crystal as uniform, and served for the search's comparisons of sites, structures and spins in PBEsol and r²SCAN+rVV10, and for relaxation energies. For the formation energies and levels it was then replaced, in each functional and supercell, by a like correction for a Gaussian charge in a stack of dielectric slabs, one for each layer, with 0.7 Å of vacuum between them and the same overall permittivities. That includes a dipole across the nearest gap between layers, whose size was matched to the far atoms' potentials. None of the tests against measurements used the slabs. Of the structures in PBEsol, 20 began from random distortions, at charges of +1, 0, −1, −2 and −3. Where PBEsol left other forms near the best there, the lowest few were relaxed in r²SCAN+rVV10 too. That stage found no clearly lower state that is counted.", "Only the nearest neighbours are listed, so longer bonds may be left out.", "Every value leaves out spin–orbit coupling, which in r²SCAN+rVV10 narrows the host's gap by 0.08 eV (7%).", "The host was relaxed with its symmetry kept. On a coarser k-mesh that both codes took, VASP's gap with the supercell's PAW files differs from our DFT code's in HSE06 by +0.019 eV (+1.3%), and in DD-RSH-CAM by +0.040 eV (+2.7%).", "DD-RSH-CAM's share of exact exchange comes from the electronic permittivity in r²SCAN, and wasn't made self-consistent. Fitted to the screening in the random-phase approximation on r²SCAN's bands, its inverse range is 1.36 Å⁻¹.", "The search can still miss a lower structure. In 91 settled defects of a random sample, twelve further random starting structures at each charge that they held lowered the least energy at some Fermi level by over 0.1 eV in 11, in r²SCAN's first supercell. The median of those falls was 0.4 eV (17% of the gap), and the largest 1.9 eV. Counting unstable charges too, 27 of 424 states fell by over 0.1 eV. This record's values include no such further random structures.", "To scale any error here, 0.1 eV is 6.7% of this crystal's gap in HSE06. The tests and other runs of ours that the methods' notes cite mostly used earlier builds of the programs."], "on r²SCAN+rVV10": ["Aligned by the mean electrostatic potential, HSE06's valence-band top lies 0.20 eV below r²SCAN+rVV10's, and its conduction-band bottom 0.18 eV above r²SCAN+rVV10's, whose gap is 1.12 eV with the supercell's settings. Unless it is said below, a deep level stays put while those edges move, so its depth changes by that edge's shift.", "With r²SCAN+rVV10, VASP also relaxed the states that are stable or nearly so in a larger supercell, of 114 atoms whose images lie 14.4 Å apart, and corrected them likewise. That changed their energies by −0.10 eV at +1, −0.12 eV at 0, −0.09 eV at −1, −0.12 eV at −2 and −0.13 eV at −3. In that cell they and the perfect crystal were last relaxed with four k-points in place of one, which by itself changed their energies by up to 0.02 eV, except that a state with a trapped or a widely spread carrier kept one, and takes that change from a state without it. The results include those changes, while the structures and the relaxation that follows a capture are the first cell's. Any other charge takes the change of the nearest one that was repeated. Counting from the valence-band top, the first cell alone gave (0/−1) at 0.38 eV; (−1/−2) at 0.77 eV; (−2/−3) at 1.26 eV. A still larger cell might move the formation energy by up to as much again, either way.", "No positive state was found to be stable in the gap (though the crossing (+1/0) lies only 0.29 eV inside the valence band).", "At a charge of −1, with two unpaired electrons and 82% of the atoms' spin on five W and one Sc, it has 6 Se at 2.59 to 2.62 Å, where W had 6 Se at 2.53 Å. At a charge of 0, with one unpaired electron and 90% of the atoms' spin on six W, it has 6 Se at 2.59 to 2.62 Å, where W had 6 Se at 2.53 Å. At a charge of −2, with one unpaired electron and 77% of the atoms' spin on five W and one Sc, it has 6 Se at 2.60 Å, where W had 6 Se at 2.53 Å. At a charge of −3, it has 6 Se at 2.58 to 2.62 Å, where W had 6 Se at 2.53 Å.", "At a charge of 0 the defect can capture an electron from the conduction-band bottom, which frees 1.09 eV. The atoms then move, by 1.0 amu^½ Å in mass-weighted distance, and give 0.02 eV to phonons, so the emission peaks at 1.07 eV. They relax too little within the cell for the phonons' energy to be told from noise, but by a classical estimate the band is 0.08 eV wide at half its height at 300 K. As it came, that energy is 20 meV, for a Huang–Rhys factor of 1.1, which is only for information. The two states' parabolas cross 13.4 eV up, which is the classical barrier to capture without light. Any error in HSE06's gap passes into these energies. With so little relaxation the barrier can't be told from noise either. In our tests of an earlier version of this method in GaN, emission peaks were 0.15 to 0.9 eV too low, or 4 to 26% of its gap.", "Each layer's mean position in its plane was held, since in a supercell one defect can make whole layers slide, as it couldn't in a large crystal. Where Sc has a partly filled d or f shell, its levels are less sure, since r²SCAN misplaces such a shell. The spin isn't settled, since in the first supercell, with three unpaired electrons the charge of 0 lies only about 0.04 eV higher than with one; and with no unpaired electrons the charge of −1 lies only about 0.01 eV higher than with two. That near the conduction-band bottom, and at so high a charge, (−2/−3) may not lie in the gap at all, given the error of the correction for the cell's size.", "At a charge of +1, where it isn't stable, the last carriers may be the band's own, which only so small a cell holds near the defect.", "The chemical potentials rest on energies at 0 K in r²SCAN+rVV10, by our DFT code, of the elements, the host and any competing phases, each relaxed within its symmetry and searched for lower magnetic states in small cells. Those phases were picked from lists of known and predicted crystals by earlier calculations and learned potentials' estimates, so one may have been missed. Unmeasured cells that seem to be only the host with a little of the guest weren't counted."], "on HSE06": ["Our DFT code then relaxed the perfect cell and seven of the defect's structures in HSE06, on the same lattice but without dispersion forces. The perfect cell's atoms moved by up to 0.01 Å, which gained 0.03 eV, and the defect's structures were given the same moves beforehand. The valence-band top and the gap of 1.51 eV are HSE06's by our DFT code for the crystal's own cell, whose atoms were relaxed likewise, but on a k-mesh and with its symmetry kept. That widened the gap by 0.01 eV.", "At each structure's end our DFT code searched for a lower electronic state, with the net spin free. The atoms were held in that search, so it can miss a state that is lower only once they have moved. For the states that count it found none more than 0.03 eV lower.", "With r²SCAN+rVV10, VASP also relaxed the states that are stable or nearly so in a larger supercell, of 114 atoms whose images lie 14.4 Å apart, and corrected them likewise. That changed their energies by −0.10 eV at +1, −0.12 eV at 0, −0.09 eV at −1, −0.12 eV at −2 and −0.13 eV at −3. In that cell they and the perfect crystal were last relaxed with four k-points in place of one, which by itself changed their energies by up to 0.02 eV, except that a state with a trapped or a widely spread carrier kept one, and takes that change from a state without it. HSE06 wasn't run in that cell, and its energies at those charges are given the same changes. Any other charge takes the change of the nearest one that was repeated.", "As the Fermi level rises through the gap, the defect's charge goes from 0 to −1, then −2, then −3. (0/−1) lies 0.35 eV above the valence-band top and 1.16 eV below the conduction-band bottom. (−1/−2) lies 0.69 eV above the valence-band top and 0.83 eV below the conduction-band bottom. (−2/−3) lies 1.19 eV above the valence-band top and 0.32 eV below the conduction-band bottom. No positive state was found to be stable in the gap (though the crossing (+1/0) lies only 0.21 eV inside the valence band).", "Counting from the valence-band top, the study from r²SCAN+rVV10's energies, in HSE06's gap of 1.50 eV on r²SCAN's structure, has (0/−1) at 0.41 eV; (−1/−2) at 0.74 eV; (−2/−3) at 1.25 eV.", "At a charge of −1, with two unpaired electrons and 72% of the atoms' spin on five W and one Sc, it has 6 Se at 2.58 to 2.61 Å, where W had 6 Se at 2.52 Å. At a charge of 0, with one unpaired electron and 84% of the atoms' spin on six W, it has 6 Se at 2.60 Å, where W had 6 Se at 2.52 Å. At a charge of −2, with one unpaired electron and 50% of the atoms' spin on three W, it has 6 Se at 2.60 Å, where W had 6 Se at 2.52 Å. At a charge of −3, it has 6 Se at 2.60 Å, where W had 6 Se at 2.52 Å.", "The defect's own relaxation in HSE06 gained 0.01 eV at +1, 0.01 eV at 0, 0.00 eV at −1, 0.01 eV at −2 and 0.01 eV at −3.", "At a charge of 0 the defect can capture an electron from the conduction-band bottom, which frees 1.16 eV. The atoms then move, by 1.0 amu^½ Å in mass-weighted distance, and give 0.02 eV to phonons, so the emission peaks at 1.14 eV. They relax too little within the cell for the phonons' energy to be told from noise, but by a classical estimate the band is 0.08 eV wide at half its height at 300 K. As it came, that energy is 22 meV, for a Huang–Rhys factor of 1.1, which is only for information. The two states' parabolas cross 13.8 eV up, which is the classical barrier to capture without light. Any error in HSE06's gap passes into these energies. With so little relaxation the barrier can't be told from noise either. This hybrid's light, as it's calculated here, wasn't checked against measurement.", "Each layer's mean position in its plane was held, since in a supercell one defect can make whole layers slide, as it couldn't in a large crystal. Where Sc has a partly filled d or f shell, its levels are less sure, since its starting structures and spins come from semilocal functionals, and a hybrid too can misplace such a shell."], "on DD-RSH-CAM": ["Our DFT code then relaxed the perfect cell and seven of the defect's structures in DD-RSH-CAM, on the same lattice but without dispersion forces. The perfect cell's atoms moved by up to 0.01 Å, which gained 0.02 eV, and the defect's structures were given the same moves beforehand. The valence-band top and the gap of 1.51 eV are DD-RSH-CAM's by our DFT code for the crystal's own cell, whose atoms were relaxed likewise, but on a k-mesh and with its symmetry kept. That widened the gap by 0.01 eV. DD-RSH-CAM's share of exact exchange falls from 100% at short range to 8% at long range, which is the inverse of the crystal's electronic permittivity, and is half way between at 0.4 Å. Where a band edge is made of d levels whose shell isn't full, DD-RSH-CAM's gap can be far too wide: by 1 to 3 eV in the monoxides from MnO to NiO (Liu et al., 2020, J. Phys.: Condens. Matter 32, 015502). In our tests it is 0.7 eV too wide in TiO₂, whose shell is empty, and in LiCoO₂, whose cobalt has no moment, it is 6.5 eV where HSE06 gives 4.2.", "At each structure's end our DFT code searched for a lower electronic state, with the net spin free. The atoms were held in that search, so it can miss a state that is lower only once they have moved. For the states that count it found none more than 0.03 eV lower.", "With r²SCAN+rVV10, VASP also relaxed the states that are stable or nearly so in a larger supercell, of 114 atoms whose images lie 14.4 Å apart, and corrected them likewise. That changed their energies by −0.10 eV at +1, −0.12 eV at 0, −0.09 eV at −1, −0.12 eV at −2 and −0.13 eV at −3. In that cell they and the perfect crystal were last relaxed with four k-points in place of one, which by itself changed their energies by up to 0.02 eV, except that a state with a trapped or a widely spread carrier kept one, and takes that change from a state without it. DD-RSH-CAM wasn't run in that cell, and its energies at those charges are given the same changes. Any other charge takes the change of the nearest one that was repeated.", "As the Fermi level rises through the gap, the defect's charge goes from 0 to −1, then −2, then −3. (0/−1) lies 0.38 eV above the valence-band top and 1.13 eV below the conduction-band bottom. (−1/−2) lies 0.72 eV above the valence-band top and 0.79 eV below the conduction-band bottom. (−2/−3) lies 1.21 eV above the valence-band top and 0.30 eV below the conduction-band bottom. No positive state was found to be stable in the gap (though the crossing (+1/0) lies only 0.15 eV inside the valence band).", "Counting from the valence-band top, the study from r²SCAN+rVV10's energies, in HSE06's gap of 1.5 eV, has (0/−1) at 0.41 eV; (−1/−2) at 0.74 eV; (−2/−3) at 1.25 eV. That puts (0/−1) 1.09 eV, (−1/−2) 0.77 eV and (−2/−3) 0.25 eV below HSE06's conduction-band bottom.", "At a charge of −1, with two unpaired electrons and 72% of the atoms' spin on five W and one Sc, it has 6 Se at 2.59 to 2.62 Å, where W had 6 Se at 2.52 Å. At a charge of 0, with one unpaired electron and 83% of the atoms' spin on six W, it has 6 Se at 2.59 to 2.62 Å, where W had 6 Se at 2.52 Å. At a charge of −2, with one unpaired electron and 65% of the atoms' spin on four W and one Sc, it has 6 Se at 2.60 Å, where W had 6 Se at 2.52 Å. At a charge of −3, it has 6 Se at 2.60 Å, where W had 6 Se at 2.52 Å.", "The defect's own relaxation in DD-RSH-CAM gained 0.01 eV at +1, 0.01 eV at 0, 0.00 eV at −1, 0.01 eV at −2 and 0.01 eV at −3.", "At a charge of 0 the defect can capture an electron from the conduction-band bottom, which frees 1.13 eV. The atoms then move, by 1.0 amu^½ Å in mass-weighted distance, and give 0.02 eV to phonons, so the emission peaks at 1.11 eV. They relax too little within the cell for the phonons' energy to be told from noise, but by a classical estimate the band is 0.08 eV wide at half its height at 300 K. As it came, that energy is 21 meV, for a Huang–Rhys factor of 1.0, which is only for information. The two states' parabolas cross 14.0 eV up, which is the classical barrier to capture without light. Any error in DD-RSH-CAM's gap passes into these energies. With so little relaxation the barrier can't be told from noise either. This hybrid's light, as it's calculated here, wasn't checked against measurement.", "Each layer's mean position in its plane was held, since in a supercell one defect can make whole layers slide, as it couldn't in a large crystal. Where Sc has a partly filled d or f shell, its levels are less sure, since its starting structures and spins come from semilocal functionals, and a hybrid too can misplace such a shell. That near the conduction-band bottom, and at so high a charge, (−2/−3) may not lie in the gap at all, given the error of the correction for the cell's size."]}, "run_times": ["HSE06 single point, with a search for lower states, in our DFT code, 2 runs (54 atoms): 301 to 408 s each on 8 vCPUs (AMD EPYC).", "HSE06 relaxation, with a search for lower states, in our DFT code, 8 runs (54 atoms): 198 to 1,857 s each on 8 vCPUs (AMD EPYC, Intel Xeon).", "HSE06 band edges of the host in our DFT code (6 atoms): 7 s on 16 vCPUs (AMD EPYC).", "HSE06 relaxation of the host's own cell in our DFT code (6 atoms): 26 s on 8 vCPUs (Intel Xeon).", "HSE06 band edges of the host in our DFT code (6 atoms): 41 s on 8 vCPUs (Intel Xeon).", "DD-RSH-CAM single point, with a search for lower states, in our DFT code, 2 runs (54 atoms): 548 to 850 s each on 8 vCPUs (AMD EPYC, Intel Xeon).", "DD-RSH-CAM relaxation, with a search for lower states, in our DFT code, 8 runs (54 atoms): 205 to 6,484 s each on 8 vCPUs (AMD EPYC, Intel Xeon).", "DD-RSH-CAM band edges of the host in our DFT code (6 atoms): 7 s on 16 vCPUs (AMD EPYC).", "DD-RSH-CAM relaxation of the host's own cell in our DFT code (6 atoms): 17 s on 8 vCPUs (Intel Xeon).", "DD-RSH-CAM band edges of the host in our DFT code (6 atoms): 17 s on 8 vCPUs (AMD EPYC).", "HSE06 single point of a reference in our DFT code, 2 runs (1 to 2 atoms): 14 to 29 s each on 8 vCPUs (AMD EPYC, Intel Xeon).", "r²SCAN+rVV10 single point, with a search for lower states, in our DFT code, 5 runs (54 atoms): 99 to 284 s each on 8 vCPUs (AMD EPYC).", "r²SCAN+rVV10 single point of a reference in our DFT code, 2 runs (1 to 2 atoms): 3 to 8 s each on 8 vCPUs (AMD EPYC).", "G₀W₀ of the host in our DFT code (6 atoms): 12 s on 16 vCPUs (AMD EPYC).", "G₀W₀ of a doped supercell in our DFT code (54 atoms): 279 s on 16 vCPUs (Intel Xeon)."]}